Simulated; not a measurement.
{"formula": "La3Ni2In3", "space_group": "C2/m", "property": "plasma frequency and Fermi velocity", "method": {"name": "r²SCAN", "program": "The DFT code and BoltzTraP2 26.3.1", "known_error": "In our tests on 28 metals, its plasma frequencies missed the measured ones by 13% in the median and were mostly too high, most of all in the magnets Fe and FeSn, at 1.7 and 2.6 times the measured."}, "notes": ["BoltzTraP2 interpolated the bands from 6463 irreducible k-points. The sums over the Fermi surface are at 300 K, without spin–orbit coupling. The plasma frequency is Drude's, unscreened. All electrons are taken to have one mean free path λ, which isn't calculated. Correlations that make electrons heavier are left out."], "values": {"plasma_frequency_eV": 2.03, "rms_fermi_velocity_1e5_m_per_s": 2.62, "resistivity_times_mean_free_path_1e-16_ohm_m2": 34.8, "lowest_plasma_frequency_eV": 1.64, "highest_plasma_frequency_eV": 2.2, "resistivity_times_mean_free_path_along_best_axis_1e-16_ohm_m2": 28.9, "resistivity_times_mean_free_path_along_worst_axis_1e-16_ohm_m2": 47.8}, "structure": {"cell": {"a": 17.161, "b": 4.58, "c": 5.173, "beta": 100.49}, "sites": [["La", "2a", 0, 0, 0], ["La", "4i", 0.1645, 0, 0.5878], ["Ni", "4i", 0.2195, 0, 0.0979], ["In", "2d", 0, 0.5, 0.5], ["In", "4i", 0.3579, 0, 0.9293]], "relaxed_in": "r²SCAN", "starting_structure": "a calculated one from the Open Quantum Materials Database"}, "ground_state": {"method": "r²SCAN", "program": "dft", "energy_above_hull_meV_per_atom": 23, "magnetic_order": "none"}, "notes_on_the_results": {"notes": ["The plasma frequency is 2.20 eV along b, 2.18 at 22° from c and 1.64 at 15° from [101], with a root mean square of 2.03. On their own k-mesh, these sums have 0.57 states per eV and atom at the Fermi level.", "The resistivity times λ is 28.9 × 10⁻¹⁶ Ω m² at 24° from c, 32.5 along b and 47.8 at 17° from [101], with a harmonic mean of 34.8."]}, "run_times": {"this_property": ["r²SCAN single point with band energies, 13 runs (8 atoms, 243 k-points): from 16 s (bands at 112 k-points) to 52 s (bands at 1,616 k-points) on 16 vCPUs (AMD EPYC), summing to 7.0 min.", "BoltzTraP2, band interpolation and Boltzmann transport, 4 runs (8 atoms, 7 bands): from 2 s (112 irreducible k-points) to 17 s (2,119 irreducible k-points) on 4 vCPUs (Intel Xeon), summing to 28 s.", "BoltzTraP2, band interpolation and Boltzmann transport (8 atoms, 7 bands, 6,463 irreducible k-points): 1.9 min on 32 vCPUs (AMD EPYC).", "Together these used 2.9 vCPU-hours."]}}